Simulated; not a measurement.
{"formula": "ThHfCo2H6", "space_group": "R-3m", "property": "band gap", "method": {"name": "HSE06, without phonons or spin–orbit coupling", "program": "dft", "known_error": "In our tests HSE06 closed several narrow gaps, of up to 0.3 eV, and an optical one of 0.75 eV. A zero can also be false where the real crystal has a lower symmetry."}, "notes": ["The run keeps the crystal's symmetry, so it could miss a gap that needs orbitals or charges to order.", "The remaining notes are on the crystal's structure and ground state.", "r²SCAN can give a metal moments that are too large, or that the real one lacks, and can choose the wrong order."], "values": {"band_gap_eV": 0.0}, "structure": {"cell": {"a": 4.452, "c": 16.109}, "sites": [["Th", "3a", 0, 0, 0], ["Hf", "3b", 0, 0, 0.5], ["Co", "6c", 0, 0, 0.211], ["H", "18h", 0.1612, 0.8388, 0.3981]], "relaxed_in": "r²SCAN", "starting_structure": "a calculated one from the Alexandria database"}, "ground_state": {"method": "r²SCAN", "program": "dft", "energy_above_hull_meV_per_atom": 0, "band_gap_eV": 0.0, "band_gap_with_spin_orbit_eV": 0.0, "magnetic_order": "ferromagnetic"}, "notes_on_the_results": {"notes": ["It isn't counted as a half-metal in HSE06: the minority spin has a gap of 1.19 eV, but the Fermi level lies at or beyond its lower edge."]}, "run_times": {"this_property": ["HSE06 single point with band energies, 2 runs (10 atoms, 196 k-points, bands at 8 k-points, spin-polarised): 44 to 67 s each on 16 vCPUs (Intel Xeon).", "PBEsol+U single point, 4 runs (10 atoms, 36 k-points, spin-polarised): 5 to 10 s each on 4 vCPUs (Intel Xeon), summing to 27 s.", "PBEsol+U search for the lowest filling of the orbitals (10 atoms, 36 k-points, spin-polarised, light settings): 10 s on 4 vCPUs (Intel Xeon).", "Together these used 32 vCPU-minutes."]}}